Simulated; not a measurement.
{"formula": "SiO2", "space_group": "Pna2_1", "property": "band gap", "method": {"name": "HSE06, without phonons or spin–orbit coupling, but for the values that name the coupling", "program": "dft"}, "notes": ["Coordinates of k are in the reciprocal axes of the conventional cell.", "The remaining notes are on the crystal's structure and ground state.", "A real form can lie above another if it is made at high pressure or temperature. DFT can also misrank two forms, as r²SCAN puts rutile above anatase, and hcp Co above bcc."], "caution": "The crystal's structure or ground state is in some doubt; see the notes after the results.", "structure": {"cell": {"a": 5.041, "b": 6.971, "c": 5.014}, "sites": [["Si", "4a", 0.0454, 0.1249, 0], ["O", "4a", 0.0159, 0.053, 0.3043], ["O", "4a", 0.1565, 0.6994, 0.4469]], "relaxed_in": "r²SCAN", "starting_structure": "a calculated one from the Alexandria database"}, "values": {"band_gap_eV": 7.62, "gap_type": "direct", "valence_top_at": "Γ", "conduction_bottom_at": "Γ", "least_direct_gap_eV": 7.62, "band_gap_with_spin_orbit_eV": 7.62}, "measured": ["Measured on SiO2 (phase not stated): band gap 9.0 eV (indirect).", "Measured on SiO2 (phase not stated): band gap 9.0 eV (300 K).", "Measured on SiO2 (P42/mnm): optical gap 8.75 eV (single crystal, 290 K, optical absorption threshold)."], "ground_state": {"method": "r²SCAN", "program": "dft", "energy_above_hull_meV_per_atom": 6, "band_gap_eV": 6.45, "magnetic_order": "none"}, "notes_on_the_results": {"notes": ["The valence bands are as high at the zone-boundary point k = (0, 0.5, 0.5), to within 0.01 eV.", "Spin–orbit coupling doesn't change the gap in r²SCAN on this structure, and so is taken not to change HSE06's.", "The remaining notes are on the crystal's structure and ground state.", "The crystal lies 6 meV per atom above another structure of this formula, a measured one (COD 9005017) in space group P3_221."], "on_the_method": {"known_error": "In our tests on 19 crystals other than halides to which it gave over 6 eV, HSE06 missed the measured gap, mostly an edge of absorption, by 0.65 eV on average, and was usually too narrow."}}, "run_times": {"this_property": ["HSE06 single point with band energies (12 atoms, 36 k-points, bands at 6 k-points): 12 s on 16 vCPUs (AMD EPYC).", "r²SCAN+SOC single point with band energies (12 atoms, 72 k-points, with a search for the band edges over many further k-points): 19 s on 16 vCPUs (AMD EPYC).", "Together these used 8.3 vCPU-minutes.", "Of these, the runs added for a study of the band edges with spin–orbit coupling (methods run: r²SCAN+SOC) used 5.1 vCPU-minutes.", "A calculation may also rest on runs that weren't added for it."]}}